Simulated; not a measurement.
{"material": "amorphous SiO₂/largely crystalline HfO₂ with an oxide layer of 75% Y and 25% Li", "family": "dipole layers between amorphous silica and largely crystalline hafnia", "design": {"dopant": "Li", "codopant": "Y", "share": 75}, "added_cations_1e14_per_cm2": {"Li": 1.81, "Y": 5.44}, "method": "Learned potentials made this structure. NEP89 quenched the two films, and PET-MAD relaxed them, and then, with every mass set to 25 u, melted the middle of the stack at 5000 K, held it at 3200 K for 4.5 ps, cooled it to 1400 K in 9 ps and then to 100 K, and relaxed it. r²SCAN at 500 eV (PAW, Γ point, dipole correction) then relaxed it for up to 12 steps, towards 0.12 eV/Å. Atoms tagged 0 stayed where the potentials put them, and those tagged 2 moved as one body. The undoped stacks' and crystalline oxides' values were calculated beforehand in the DFT code, with the same PAW files. A threshold shift is the vacuum step of a blank, which is the same stack with a layer of HfO₂, less this stack's.", "check_against_measurements": "This method missed its check: for six elements, differences between mean shifts were 0.32 V off, where 0.25 was allowed and predicting no change gives 0.44. That supports a large change's direction, and not its size. The other quantities are unchecked. No measured shift was compared for Li. Measured with Y alone, in other stacks: −0.14 V for 0.1 nm of its oxide, and −0.22 V for 0.7 nm (Zheng et al., IEEE Transactions on Electron Devices, 2022).", "limits": "There is no silicon channel, gate metal or fixed charge, and the layer was put at the interface by hand. The potentials have no explicit long-range electrostatics. PET-MAD's energies favour large dipoles more than r²SCAN's do, so it probably exaggerates differences between layers. The slab's free faces can set its gap. The melt's height is fixed by an assumed volume for each oxide, which the added thickness mostly repeats.", "note": "This is one small glass. Its step scatters from glass to glass by 0.6 to 1.2 V, depending on the layer, so only the mean of many is a prediction. A state's shares are as the DFT code divides it among the atoms, and another division would give other shares.", "zero_of_the_shifts": "The blank only adds HfO₂ to HfO₂, which should shift nothing, yet its vacuum step lies 0.26 ± 0.05 V from that of the stack with no layer, for an unknown cause. So the zero of these shifts is unsure by about that much, and those from the blank were mostly more negative than the measured ones.", "threshold_shift_of_all_cells_V": {"mean": -0.529, "standard_error": 0.073, "cells": 128, "mean_from_the_stack_with_no_layer": -0.265}, "r2SCAN": {"vacuum_step_hafnia_less_silica_eV": -1.761, "slab_gap_eV": 3.989, "highest_filled_state_shares": {"Si": 0.01, "O": 0.94, "Hf": 0.04, "Y": 0.01, "Li": 0.0}, "lowest_empty_state_shares": {"Si": 0.0, "O": 0.39, "Hf": 0.6, "Y": 0.0, "Li": 0.0}, "threshold_shift_V": -0.08, "largest_force_left_eV_per_angstrom": 0.081, "dopants": {"Li": {"effective_coordination_number": 3.57, "oxygen_bond_angstrom": 1.9, "share_of_its_oxygens_on_Si": 0.0, "share_of_its_oxygens_on_Hf": 1.0}, "Y": {"effective_coordination_number": 5.66, "oxygen_bond_angstrom": 2.294, "share_of_its_oxygens_on_Si": 0.54, "share_of_its_oxygens_on_Hf": 0.58}}, "Si_O_Si_bridges": 42, "oxygens_on_one_Si": 12, "O_O_bonds": 0}, "structure_from_the_learned_potentials": {"cell_angstrom": [10.5, 10.5, 29.0], "elements": "Si O O O O Si Si O O O Si O Si O O Si Si O Si Si O O O O O O O Si O O Si O O O O O O O Si O Si Si O O Si O Si O O O O Si O O O O Si O O O Si O O Si O O Si O O Si Si Si O O O O Hf O O Hf Hf O O O O O Hf O O O O O Hf O O O Hf O O O O O O Hf O O Hf Hf Hf O O O O O Hf O O Hf Hf Hf O O Hf O O Hf O O O O Hf Hf O O Hf O Hf O Hf Hf O Hf Hf O Y Y Li Y O O O O O Y Li O O O Y O O Y", "tags": "111110100100100011010101010011010011110010011010100100100001111001011011112111211211121112121122212211112122121221111112222221212122112222122222111111111111111111", "positions_angstrom": [[6.595, 4.916, 14.721], [7.198, 6.358, 15.201], [9.46, 9.618, 11.173], [7.812, 1.052, 15.689], [7.058, 9.099, 16.298], [1.683, 9.349, 5.997], [9.486, 6.167, 9.649], [3.358, 4.165, 8.593], [4.925, 0.256, 5.755], [0.71, 0.709, 12.361], [9.61, 0.079, 6.182], [5.833, 0.377, 8.222], [3.843, 2.419, 11.605], [0.012, 7.313, 8.874], [5.95, 8.423, 5.426], [5.747, 9.278, 8.492], [8.883, 3.02, 9.838], [3.141, 3.803, 12.231], [7.364, 8.308, 6.27], [6.8, 3.266, 12.199], [2.105, 6.207, 7.841], [0.345, 6.795, 14.974], [8.967, 1.576, 6.004], [9.712, 2.226, 14.488], [4.511, 8.769, 7.546], [5.448, 8.599, 9.968], [7.072, 8.589, 7.853], [4.584, 9.181, 5.952], [9.746, 1.832, 10.52], [3.241, 8.787, 11.274], [1.116, 0.447, 8.302], [5.412, 2.731, 11.616], [8.209, 4.13, 6.694], [3.106, 8.949, 5.274], [8.747, 8.234, 13.408], [1.822, 5.68, 13.152], [9.193, 6.894, 11.07], [7.39, 2.158, 13.232], [8.014, 2.541, 6.926], [8.266, 6.064, 8.594], [6.487, 0.151, 16.119], [0.682, 6.831, 7.469], [0.907, 7.991, 6.391], [7.73, 3.456, 10.899], [9.524, 8.22, 12.015], [1.533, 2.036, 8.287], [8.127, 2.326, 14.657], [8.243, 2.182, 8.498], [1.923, 5.348, 10.576], [2.145, 10.183, 7.309], [6.48, 2.259, 6.518], [10.441, 0.435, 10.991], [10.131, 0.107, 7.739], [10.202, 5.732, 6.813], [6.656, 4.624, 13.107], [7.892, 6.78, 6.1], [8.597, 5.654, 7.044], [3.987, 2.076, 7.327], [8.492, 9.428, 5.862], [0.632, 8.016, 12.468], [2.865, 5.386, 11.935], [3.832, 6.64, 9.432], [9.757, 4.471, 9.727], [5.31, 1.259, 6.959], [0.48, 10.253, 5.303], [3.43, 2.083, 10.064], [3.064, 2.584, 8.526], [1.054, 0.003, 9.854], [4.105, 6.431, 11.844], [2.675, 5.5, 9.16], [4.179, 7.692, 10.612], [1.251, 7.107, 13.681], [7.33, 7.77, 19.972], [7.173, 2.593, 19.746], [1.987, 9.243, 21.912], [9.076, 0.069, 18.175], [7.246, 9.21, 18.548], [8.828, 5.274, 17.957], [8.986, 9.243, 21.91], [1.929, 7.688, 16.41], [1.818, 6.282, 19.387], [3.738, 8.917, 23.725], [3.758, 5.892, 19.987], [1.751, 0.7, 17.835], [0.428, 0.014, 20.077], [1.983, 1.27, 21.71], [0.168, 4.162, 17.911], [0.16, 5.212, 20.031], [2.129, 8.248, 18.566], [5.486, 3.991, 21.911], [0.264, 2.605, 19.452], [8.987, 3.995, 21.914], [5.633, 6.564, 19.613], [8.879, 8.031, 18.016], [3.736, 1.224, 23.665], [0.236, 6.476, 23.675], [3.738, 10.356, 22.194], [3.742, 2.538, 19.734], [7.237, 6.475, 23.67], [1.988, 3.995, 21.909], [0.128, 7.747, 19.946], [7.204, 0.076, 20.053], [2.231, 4.356, 18.33], [5.406, 1.525, 19.507], [0.239, 3.665, 23.724], [5.276, 0.378, 15.151], [5.486, 7.77, 23.301], [0.236, 10.358, 22.195], [7.222, 3.985, 18.236], [7.235, 3.665, 23.726], [0.744, 6.296, 17.619], [0.236, 8.918, 23.724], [8.984, 1.271, 21.714], [5.438, 8.155, 18.367], [3.917, 4.247, 17.029], [5.422, 2.988, 17.832], [8.861, 2.734, 17.848], [8.967, 1.55, 19.558], [9.009, 6.574, 19.556], [8.986, 7.771, 23.301], [8.988, 6.522, 21.716], [3.738, 6.475, 23.673], [5.486, 2.519, 23.3], [5.484, 1.27, 21.714], [0.236, 1.225, 23.667], [2.022, 1.595, 19.613], [7.235, 8.916, 23.725], [3.704, 10.471, 19.981], [5.484, 6.518, 21.717], [0.647, 3.168, 16.313], [8.987, 2.52, 23.3], [1.986, 7.772, 23.304], [5.773, 5.553, 17.841], [7.216, 5.216, 20.006], [0.237, 5.11, 22.201], [5.488, 9.241, 21.908], [3.738, 5.108, 22.199], [7.237, 1.224, 23.671], [0.125, 9.148, 18.521], [7.237, 5.107, 22.199], [1.985, 6.522, 21.72], [1.987, 2.52, 23.296], [7.238, 10.358, 22.197], [3.736, 3.666, 23.724], [10.368, 1.086, 16.347], [8.9, 7.742, 15.492], [3.837, 9.145, 18.383], [1.615, 2.664, 14.139], [2.407, 8.055, 14.31], [3.58, 8.924, 16.471], [7.499, 3.682, 15.404], [5.106, 4.978, 15.334], [1.686, 0.704, 14.925], [3.389, 0.677, 16.206], [2.258, 9.23, 20.125], [0.308, 9.104, 16.481], [3.317, 6.229, 16.688], [3.34, 1.381, 12.711], [2.361, 9.911, 12.839], [5.98, 0.362, 17.73], [3.242, 2.913, 15.754], [5.229, 7.244, 16.276]]}, "structure_after_r2SCAN": {"cell_angstrom": [10.5, 10.5, 29.0], "elements": "Si O O O O Si Si O O O Si O Si O O Si Si O Si Si O O O O O O O Si O O Si O O O O O O O Si O Si Si O O Si O Si O O O O Si O O O O Si O O O Si O O Si O O Si O O Si Si Si O O O O Hf O O Hf Hf O O O O O Hf O O O O O Hf O O O Hf O O O O O O Hf O O Hf Hf Hf O O O O O Hf O O Hf Hf Hf O O Hf O O Hf O O O O Hf Hf O O Hf O Hf O Hf Hf O Hf Hf O Y Y Li Y O O O O O Y Li O O O Y O O Y", "tags": "111110100100100011010101010011010011110010011010100100100001111001011011112111211211121112121122212211112122121221111112222221212122112222122222111111111111111111", "positions_angstrom": [[6.797, 4.77, 14.584], [7.418, 6.201, 15.035], [9.516, 9.579, 11.139], [8.074, 0.898, 15.514], [7.311, 8.947, 16.119], [1.683, 9.349, 5.997], [9.499, 6.151, 9.629], [3.358, 4.165, 8.593], [4.925, 0.256, 5.755], [0.754, 0.679, 12.321], [9.61, 0.079, 6.182], [5.833, 0.377, 8.222], [3.982, 2.33, 11.53], [0.012, 7.313, 8.874], [5.95, 8.423, 5.426], [5.747, 9.278, 8.492], [8.964, 3.007, 9.78], [3.358, 3.752, 12.121], [7.364, 8.308, 6.27], [6.935, 3.13, 12.099], [2.105, 6.207, 7.841], [0.519, 6.644, 14.83], [8.967, 1.576, 6.004], [9.934, 2.156, 14.35], [4.511, 8.769, 7.546], [5.504, 8.574, 9.958], [7.072, 8.589, 7.853], [4.584, 9.181, 5.952], [9.81, 1.809, 10.463], [3.261, 8.706, 11.184], [1.116, 0.447, 8.302], [5.566, 2.522, 11.542], [8.209, 4.13, 6.694], [3.106, 8.949, 5.274], [8.893, 8.229, 13.394], [2.02, 5.57, 13.112], [9.19, 6.853, 11.054], [7.616, 2.034, 13.084], [8.014, 2.541, 6.926], [8.266, 6.064, 8.594], [6.747, -0.006, 15.922], [0.682, 6.831, 7.469], [0.907, 7.991, 6.391], [7.81, 3.461, 10.805], [9.597, 8.174, 11.97], [1.533, 2.036, 8.287], [8.353, 2.192, 14.508], [8.243, 2.182, 8.498], [1.985, 5.344, 10.598], [2.145, 10.183, 7.309], [6.48, 2.259, 6.518], [10.476, 0.408, 10.96], [10.131, 0.107, 7.739], [10.202, 5.732, 6.813], [6.79, 4.488, 12.983], [7.892, 6.78, 6.1], [8.597, 5.654, 7.044], [3.987, 2.076, 7.327], [8.492, 9.428, 5.862], [0.718, 7.888, 12.334], [3.039, 5.325, 11.877], [3.881, 6.599, 9.386], [9.831, 4.464, 9.658], [5.31, 1.259, 6.959], [0.48, 10.253, 5.303], [3.498, 2.029, 10.013], [3.064, 2.584, 8.526], [1.099, -0.03, 9.838], [4.257, 6.394, 11.786], [2.675, 5.5, 9.16], [4.251, 7.642, 10.562], [1.384, 7.005, 13.533], [7.628, 7.594, 19.756], [7.461, 2.423, 19.51], [2.305, 9.043, 21.672], [9.372, -0.092, 17.972], [7.519, 9.034, 18.347], [9.11, 5.117, 17.711], [9.304, 9.043, 21.67], [2.193, 7.531, 16.217], [2.133, 6.11, 19.158], [4.056, 8.717, 23.484], [4.072, 5.685, 19.755], [2.04, 0.528, 17.616], [0.76, -0.169, 19.853], [2.301, 1.07, 21.47], [0.443, 4.002, 17.71], [0.462, 5.037, 19.796], [2.422, 8.081, 18.347], [5.804, 3.791, 21.67], [0.554, 2.43, 19.243], [9.305, 3.795, 21.674], [5.938, 6.381, 19.379], [9.16, 7.873, 17.81], [4.054, 1.024, 23.424], [0.554, 6.276, 23.435], [4.056, 10.156, 21.954], [4.029, 2.372, 19.504], [7.555, 6.275, 23.43], [2.306, 3.795, 21.669], [0.423, 7.574, 19.734], [7.508, -0.094, 19.83], [2.503, 4.194, 18.121], [5.692, 1.359, 19.278], [0.557, 3.465, 23.484], [5.549, 0.253, 14.95], [5.804, 7.57, 23.06], [0.554, 10.158, 21.955], [7.512, 3.811, 17.99], [7.553, 3.465, 23.486], [1.011, 6.139, 17.418], [0.554, 8.718, 23.483], [9.302, 1.071, 21.474], [5.71, 7.99, 18.171], [4.193, 4.089, 16.852], [5.708, 2.82, 17.611], [9.169, 2.569, 17.628], [9.245, 1.391, 19.337], [9.312, 6.399, 19.325], [9.304, 7.571, 23.061], [9.306, 6.322, 21.476], [4.056, 6.275, 23.432], [5.804, 2.319, 23.06], [5.802, 1.07, 21.474], [0.554, 1.025, 23.427], [2.309, 1.427, 19.384], [7.553, 8.716, 23.485], [4.017, 10.293, 19.741], [5.802, 6.318, 21.477], [0.942, 3.004, 16.129], [9.305, 2.32, 23.06], [2.304, 7.572, 23.064], [6.079, 5.385, 17.62], [7.531, 5.034, 19.773], [0.555, 4.91, 21.961], [5.806, 9.041, 21.668], [4.056, 4.908, 21.959], [7.555, 1.024, 23.431], [0.413, 8.983, 18.321], [7.555, 4.907, 21.958], [2.303, 6.322, 21.479], [2.305, 2.32, 23.056], [7.556, 10.158, 21.957], [4.054, 3.466, 23.484], [10.615, 0.92, 16.157], [9.123, 7.564, 15.418], [4.127, 8.987, 18.141], [1.803, 2.587, 14.028], [2.538, 7.972, 14.13], [3.852, 8.776, 16.233], [7.689, 3.531, 15.274], [5.302, 4.843, 15.167], [1.889, 0.574, 14.766], [3.651, 0.531, 15.975], [2.574, 9.071, 19.888], [0.583, 8.954, 16.293], [3.583, 6.093, 16.539], [3.427, 1.316, 12.629], [2.404, 9.859, 12.727], [6.254, 0.202, 17.528], [3.506, 2.763, 15.591], [5.475, 7.108, 16.067]]}, "run_times": ["melt and quench of 2 cells with the learned potential PET-MAD, 64 runs (162 atoms): 1,920 to 5,790 s each on 4 vCPUs (AMD EPYC, Intel Xeon).", "r²SCAN relaxation, 128 runs (162 atoms): 92 to 1,271 s each on 16 vCPUs (AMD EPYC, Intel Xeon).", "HSE06 single point, 4 runs (162 atoms): 438 to 804 s each on 16 vCPUs (AMD EPYC, Intel Xeon)."]}